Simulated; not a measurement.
{"formula": "SrSnWO6", "space_group": "P-31c", "property": "large polarons", "method": {"name": "r²SCAN, by Fröhlich's model and Feynman's solution of it, from the band masses, the Born charges and the vibrations at Γ", "program": "dft", "known_error": "In our tests on six simple semiconductors and halides, the electrons' coupling lay within 20% of the value that follows from measurements in five (listed by Devreese, arXiv:cond-mat/0004497) and was half of it in CuCl (whose measured phonon we took from memory), and holes, edges of d or f bands and compounds of Pb, Bi or Po weren't tested."}, "notes": ["Spin–orbit coupling is left out. Where an edge is made of the levels of Sn or W, other than s levels, it can change that carrier's mass severalfold, and the other values change with the mass.", "Masses are in electron masses, at the polar phonons' energy from each band edge, and α is the Fröhlich coupling. The model leaves out short-range forces, which can trap a carrier whatever its α.", "Here k is in the reciprocal vectors of the cell that is given.", "The remaining notes are on the crystal's structure and ground state.", "In a wide-gap oxide of Ti, V, Nb, Ta, Mo or W, the gap in r²SCAN is typically 0 to 15% below the measured edge of absorption, by our tests."], "values": {"electron_frohlich_coupling": 3.29, "electron_polaron_binding_meV": 201, "electron_polaron_mass_m_e": 2.2, "hole_frohlich_coupling": 6.99, "hole_polaron_binding_meV": null, "hole_polaron_mass_m_e": null, "mean_longitudinal_polar_phonon_meV": 62}, "structure": {"cell": {"a": 5.341, "c": 10.559}, "sites": [["Sr", "2b", 0, 0, 0], ["Sn", "2c", "1/3", "2/3", 0.25], ["W", "2d", "2/3", "1/3", 0.25], ["O", "12i", 0.0185, 0.3915, 0.6463]], "relaxed_in": "r²SCAN", "starting_structure": "a calculated one from the Alexandria database"}, "ground_state": {"method": "r²SCAN", "program": "dft", "energy_above_hull_meV_per_atom": 128, "magnetic_order": "none"}, "notes_on_the_results": {"notes": ["ε∞ is 3.86 and ε₀ is 15.8, and 1/ε∞ − 1/ε₀, as a mean over directions, is 0.196. The longitudinal polar modes that screen most lie between 20 and 89 meV. One mean stands for them only roughly.", "Electrons, at Γ: the conductivity mass is 0.86, and α uses ⟨√m⟩² = 1.0. Summed over the polar modes, α is 3.29, and with a mean phonon of 58 meV the length √(ħ/2mω) is 7.9 Å. The polaron is bound by 201 meV, and its mass is 2.2. With the band's anisotropy, the coupling adds to the polaron's mass, to first order, as α = 4.12 would in a round band. By direction and band, the masses run from about 0.55 to 11 or more, so one mass stands for them only roughly. The band is no ellipsoid, and by a rough estimate its warping could change the polaron's mass by a tenth to a fifth.", "Holes, at a point near k = (0.65, −0.31, 0.49): the conductivity mass is 6.1, and α uses ⟨√m⟩² = 5.5. Summed over the polar modes, α is 6.99, and with a mean phonon of 63 meV the length √(ħ/2mω) is 3.3 Å. The polaron is bound by 507 meV, and its mass is 99. The polaron's binding and mass count as no value, since so strongly coupled a carrier may well trap itself and hop, which a large polaron's model doesn't describe. Many carriers would lie further from the edge than the band was followed, so the conductivity mass and the polaron's mass are rough.", "Each band within 0.12 eV of an edge is calculated out to 0.4 Å⁻¹ from it, and interpolated smoothly between the calculated directions. The conductivity mass is from the carriers' mean squared speed in those bands, by Boltzmann's weights. Their kT is set to two fifths of the phonons' energy, so that a parabolic band's current would be carried at that energy.", "For the coupling and the range of masses, a band is taken as a parabola in each direction, which understates α and the polaron's mass where it flattens further out. Where it doesn't reach the phonons' energy, the parabola is fitted where it comes nearest to that, and is rough. In the coupling, a split-off band counts by its Boltzmann factor at 300 K, or is left out if it's over 0.04 eV away and flat in some direction. A polaron's mass is the conductivity mass times the factor that Feynman's whole solution gives for the ellipsoid that best fits its band."]}, "run_times": {"this_property": ["r²SCAN DFPT Γ-point phonons, permittivity and Born charges with their ground state (18 atoms, 48 k-points, further k-points of its own for the field's response): 36 s on 16 vCPUs (Intel Xeon).", "r²SCAN single point with band energies, 2 runs (18 atoms, 48 k-points): 13 s (bands at 56 k-points) and 36 s (bands at 197 k-points) on 16 vCPUs (Intel Xeon).", "r²SCAN single point with band energies, 2 runs (18 atoms, 48 k-points): 7 s (bands at 1 k-point) and 16 s (bands at 6 k-points) on 4 vCPUs (Intel Xeon).", "r²SCAN single point with band energies (18 atoms, 48 k-points, bands at 169 k-points): 64 s on 4 vCPUs (Intel Xeon).", "Together these used 28 vCPU-minutes."]}}